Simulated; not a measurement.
{"property": "segregation of a dopant, solute or vacancy to a planar fault", "host": "Zr", "host_structure": "hcp", "fault": "I2 stacking fault on (0 0 0 1)", "guest": "Sb on a site of Zr", "series": ["Guests on sites of Zr at the I2 stacking fault on (0 0 0 1) in hcp Zr"], "definition": "A segregation energy is that of the cell with the guest at a site, less that with it at the reference, 11.6 Å from the fault's middle. A negative one means that the fault binds the guest.", "method": "r²SCAN, with plane waves and PAW, in a fixed periodic cell of 120 sites, in which the faults lie 26 Å apart and the guest 11.2 Å from its images. The learned potential PET-MAD, which knows no charge, relaxed 12 starts, with the guest or its neighbours pushed off each site. r²SCAN relaxed every atom, from each ideal site, keeping each start's symmetry. The plane waves faded out smoothly about a cutoff of 300 eV, with Gaussian smearing of 0.2 eV, and energies are taken to zero width. It was relaxed on 3×3×1 k-points, and its energy is on 6×6×2. The DFT code's search for lower electronic states ran on each final structure, on the coarser mesh, and included magnetic ones. PBEsol and RPBE repeated the main sites as single points on r²SCAN's structures, at 300 and 300 eV. The structures were scaled by 0.986 for PBEsol and 1.007 for RPBE, which brings the pure host to that functional's own volume. There is no spin–orbit coupling, and no vibration or temperature. Neighbours are listed out to 3.89 Å, or to 1.22 times the nearest one's distance if that is more.", "known_errors": "No segregation energy has been checked directly. The changes that they imply in an intrinsic fault's energy missed their check against four measured alloys of Cu and Ag, with 5 to 10% of solute: all fell, as measured, but the median error was 75% (8 mJ/m²), and the three of Cu fell too far. Wider or longer cells, or denser k-meshes, moved the energies of ten substitutional solutes in nonmagnetic elemental metals by 0.005 eV (5%) on average, and at most by 0.02. Larger cells weren't tried in compounds. A search with three times the starts and no symmetry changed one of 13 cases drawn at random, none of them an interstitial, by over 0.01 eV. That was Ni in TiN, by 0.06, which can leave its site in several directions. A metal's expansion is an estimate, corrected by the finer mesh's stress and a guessed stiffness, and can differ by 0.05 Å from its relaxed structure's.", "segregation_energy_on_the_site_nearest_the_fault's_middle_eV": {"r2SCAN": -0.466, "PBEsol": -0.336, "RPBE": -0.385}, "agreement": "The methods agree on the sign. They span 0.13, or 33% of their mean size.", "sites": [{"height_ang": -1.29, "segregation_energy_eV": {"r2SCAN": -0.466, "PBEsol": -0.336, "RPBE": -0.385}, "r2SCAN": {"without_the_guest": {"stacking": "cubic", "neighbours_ang": "6 Zr at 3.195, 6 Zr at 3.245"}, "neighbours_ang": "2 Zr at 3.148, 1 Zr at 3.153, 3 Zr at 3.164, 4 Zr at 3.189, 2 Zr at 3.193", "move_off_the_site_ang": 0.02, "segregation_on_the_coarser_mesh_eV": -0.552}}, {"height_ang": -3.88, "segregation_energy_eV": {"r2SCAN": -0.24, "PBEsol": -0.14, "RPBE": -0.181}, "r2SCAN": {"without_the_guest": {"stacking": "hexagonal", "neighbours_ang": "6 Zr at 3.195, 6 Zr at 3.245"}, "neighbours_ang": "3 Zr at 3.152, 2 Zr at 3.167, 1 Zr at 3.172, 6 Zr at 3.223", "move_off_the_site_ang": 0.02, "segregation_on_the_coarser_mesh_eV": -0.299}}, {"height_ang": -9.04, "segregation_energy_eV": {"r2SCAN": 0.017}, "r2SCAN": {"without_the_guest": {"stacking": "hexagonal", "neighbours_ang": "6 Zr at 3.185, 6 Zr at 3.245"}, "neighbours_ang": "6 Zr at 3.152, 6 Zr at 3.202", "move_off_the_site_ang": 0.01, "segregation_on_the_coarser_mesh_eV": 0.004}}, {"height_ang": -11.62, "role": "the reference", "stands_at_eV": 0.0, "r2SCAN": {"without_the_guest": {"stacking": "hexagonal", "neighbours_ang": "6 Zr at 3.187, 6 Zr at 3.245"}, "neighbours_ang": "6 Zr at 3.155, 6 Zr at 3.202", "move_off_the_site_ang": 0.0}}], "change_in_the_fault's_energy_for_each_percent_of_those_sites_mJ_per_m2": {"about": "It's an estimate for dilute guests spread at random, with no segregation. One part sums the energies on the 4 atomic planes of Zr nearest the fault, and is uncertain by about 1.2, from the reference alone. The other is from the clean fault's energies in the DFT code under biaxial strains of ±2%, as each per cent changes the lattice by −0.069%, taken as alike along all axes.", "r2SCAN": -25.4, "its_parts": {"from_the_sites": -24.8, "from_the_lattice": -0.6}}, "relaxation_volume_at_the_reference_from_the_cell's_pressure_r2SCAN_ang3": -4.8, "clean_fault_r2SCAN": {"energy_mJ_per_m2": 286, "expansion_along_the_normal_ang": 0.04, "volume_for_each_site_ang3": 23.54}, "perfect_crystal_r2SCAN": {"space_group": "P6_3/mmc (194)", "unstrained_cell_to_which_the_indices_refer": {"a_ang": 3.245, "b_ang": 3.245, "c_ang": 5.155, "alpha": 90.0, "beta": 90.0, "gamma": 120.0}, "bulk_modulus_at_fixed_shape_and_sites_GPa": 95}, "structures_r2SCAN": {"about": "The atoms are those nearest the guest, in Å from it, with z along the fault's normal.", "cell_ang": [[9.734, -5.62, 0.0], [0.0, 11.24, 0.0], [-1.622, -0.937, 25.819]], "at_a_height_of_-1.29_ang": ["Sb 0.000 0.000 0.000", "Zr 0.007 -1.851 2.546", "Zr -1.599 0.931 2.546", "Zr 1.612 0.930 2.545", "Zr 1.584 -0.917 -2.579", "Zr -0.002 1.830 -2.579", "Zr -1.589 -0.918 -2.578", "Zr 1.595 2.759 -0.025", "Zr 3.187 0.002 -0.025", "Zr -1.593 -2.764 -0.022", "Zr -3.190 0.002 -0.022", "Zr 1.592 -2.767 -0.024", "Zr -1.601 2.762 -0.024", "Zr -3.288 -1.898 2.599", "Zr 3.303 -1.897 2.597", "Zr 0.009 3.809 2.597", "Zr 3.286 1.897 -2.639", "Zr -0.002 -3.793 -2.641", "Zr -3.286 1.895 -2.641", "Zr 0.002 0.001 -5.164", "Zr -1.611 -0.930 5.147", "Zr 1.626 -0.932 5.145", "Zr 0.006 1.874 5.145", "Zr -1.622 -4.652 2.554", "Zr -4.840 0.921 2.554", "Zr 1.639 -4.652 2.555", "Zr -3.209 3.745 2.555", "Zr 4.838 -0.931 -2.604", "Zr 1.613 4.655 -2.604", "Zr 3.223 -3.730 -2.605"], "at_the_reference": ["Sb 0.000 0.000 0.000", "Zr 1.590 -0.918 -2.565", "Zr 0.000 1.836 -2.565", "Zr -1.591 -0.918 -2.565", "Zr 1.590 -0.919 2.566", "Zr -0.001 1.837 2.566", "Zr -1.593 -0.920 2.564", "Zr 1.633 2.754 -0.001", "Zr 3.201 0.038 -0.001", "Zr -1.568 -2.792 -0.001", "Zr 1.568 -2.792 0.000", "Zr -3.201 0.038 -0.001", "Zr -1.633 2.754 0.000", "Zr 0.000 -3.801 -2.600", "Zr -3.292 1.901 -2.600", "Zr 3.293 1.901 -2.600", "Zr -0.001 -3.802 2.602", "Zr -3.293 1.901 2.602", "Zr 3.293 1.901 2.602", "Zr 0.000 0.000 5.135", "Zr 0.003 0.002 -5.143", "Zr 3.207 -3.727 -2.571", "Zr 4.830 -0.914 -2.571", "Zr -1.624 4.640 -2.571", "Zr 1.623 4.640 -2.571", "Zr -4.831 -0.915 2.571", "Zr -3.208 -3.727 2.571", "Zr 3.207 -3.727 2.572", "Zr -1.624 4.641 2.572", "Zr -4.836 -2.792 -0.001"]}, "run_times": ["r²SCAN relaxation of the perfect crystal, in the DFT code (2 atoms): 15 s on 8 vCPUs (AMD EPYC).", "r²SCAN relaxation of a fault, with single points of it and of the perfect crystal, in the DFT code (10 atoms): 122 s on 16 vCPUs (AMD EPYC).", "a search of a guest's sites and forms on the learned potential PET-MAD (120 atoms): 20 s on 16 vCPUs (Intel Xeon).", "r²SCAN runs of the wide cell without a guest, in the DFT code, 2 runs (120 atoms): 52 to 317 s each on 16 vCPUs (AMD EPYC, AMD EPYC 9755).", "r²SCAN relaxation and single point of a guest at one site, in the DFT code, 4 runs (120 atoms): 1,063 to 1,330 s each on 16 vCPUs (AMD EPYC, AMD EPYC 9755).", "PBEsol search for the perfect crystal's volume, in the DFT code (2 atoms): 27 s on 8 vCPUs (Intel Xeon).", "PBEsol single points on r²SCAN's structures, in the DFT code, 3 runs (120 atoms): 424 to 1,000 s each on 16 vCPUs (AMD EPYC 9755, Intel Xeon).", "RPBE search for the perfect crystal's volume, in the DFT code (2 atoms): 25 s on 8 vCPUs (Intel Xeon).", "RPBE single points on r²SCAN's structures, in the DFT code, 3 runs (120 atoms): 452 to 710 s each on 16 vCPUs (AMD EPYC 9755, Intel Xeon)."]}